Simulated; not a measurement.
{"formula": "Li4Y3NpSe8", "space_group": "R-3m", "property": "magnetic ground state among collinear orders", "method": {"name": "r²SCAN", "program": "dft", "known_error": "On compounds of Ce, Yb and the actinides in our tests, it told rightly whether a magnet has a net moment or is an antiferromagnet in 29 of 41, and gave moments to 30 of 43 that have no magnetic order."}, "notes": ["The moments are spins alone, and a site's is that within a sphere whose radius is about 0.4 of its atom's shortest bond.", "The values with spin–orbit coupling rest on a further run, with no atom moved and the spins started along c. All the others leave it out. A small change in an actinide's spin doesn't show that the coupling matters little.", "A partly filled 5f shell has several states in r²SCAN, and a calculation can end in one that is up to 0.1 eV per atom above the lowest, with another gap and another ranking of the magnetic orders.", "The moments on neptunium are the spins alone, without the orbital moment, which opposes the spin and is usually as large or larger. The real moments on neptunium, and their order, may be quite different, or they may vanish.", "r²SCAN puts the filled 5f levels of neptunium too high and the empty ones too low, so the real gap may be much wider than r²SCAN's.", "With spin–orbit coupling a gap in r²SCAN is usually too narrow, so it needn't be nearer the real one than the gap without."], "caution": "Some of these results are doubtful; see the notes after them.", "structure": {"cell": {"a": 8.195, "c": 19.463}, "sites": [["Li", "3a", 0, 0, 0], ["Li", "9e", 0.5, 0, 0], ["Y", "9d", 0.5, 0, 0.5], ["Np", "3b", 0, 0, 0.5], ["Se", "6c", 0, 0, 0.2504], ["Se", "18h", 0.1635, 0.8365, 0.0822]], "relaxed_in": "r²SCAN", "starting_structure": "a calculated one from the Alexandria database"}, "values": {"magnetic_order": "antiferromagnetic", "kind_of_order_is_decided_in_this_method": null, "net_moment_μB_per_formula_unit": 0.0, "site_moments_μB": {"Np": [3.71, -3.71]}, "with_spin_orbit": {"sizes_of_spin_moments_μB": {"Np": 3.56}}, "without_it_on_the_same_k_points": {"sizes_of_spin_moments_μB": {"Np": 3.71}}, "list_of_orders": [{"order": "spins opposed in 2/3 of the Np–Np pairs at 8.03 Å", "energy_meV_per_magnetic_atom": -1.2}, {"order": "the ground state's order (spins opposed in 1/3 of the Np–Np pairs at 8.03 Å)", "energy_meV_per_magnetic_atom": -0.8}, {"order": "spins opposed in all of the Np–Np pairs at 8.03 Å", "energy_meV_per_magnetic_atom": -0.1}, {"order": "parallel spins", "energy_meV_per_magnetic_atom": 0}]}, "ground_state": {"method": "r²SCAN", "program": "dft", "energy_above_hull_meV_per_atom": 6}, "notes_on_the_results": {"notes": ["By their coarse meshes of k-points, the list's energies can be several meV off.", "Spins are opposed in 1/3 of the Np–Np pairs at 8.03 Å and in 2/3 at 8.19 Å. The spins form alternating (101) layers, 6.7 Å apart. With its spins parallel, the net moment is 4.00 μB per formula unit, which counts the spin outside the spheres too.", "This is the lowest state found from four collinear starts. The list's distances and energies, per Np, are from rougher runs with fewer k-points, on the structure relaxed from parallel spins. Relaxing this order promised next to no gain, so its structure is the one to which the parallel start relaxed. The order that is lowest in the list ends about level with this one.", "The runs that ranked the magnetic orders may have filled the f orbitals differently, so the final runs' difference in energy isn't given. Another order may be as low or lower, so the one that is given isn't established.", "The ground state's band edges weren't searched for again with spin–orbit coupling, so its gap with that may be too wide.", "A run with spin–orbit coupling can settle in several states, so it was started both afresh and from the saved density of a run without the coupling. The start from the density gives the values with the coupling, since it ended 84 meV per Np atom below the fresh start, which had a gap of 0.48 eV. These starts can't rule out a still lower state. Each run that read the density was on the DFT code, and its time includes a repeat of the run that saved it."]}}